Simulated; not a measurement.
{"formula": "FrNa2NbSe4", "space_group": "I-42m", "property": "refractive index and optical absorption", "method": {"name": "r²SCAN+rVV10 by independent particles, moved to HSE06's gap, without excitons, local fields, phonons or spin–orbit coupling", "program": "dft", "known_error": "In our tests on 54 crystals with direct gaps over 1.2 eV, it missed the refractive index measured below the gap by 3% on average, while Abbe numbers were about a quarter too high, and absorption near the edge was often only half the measured."}, "notes": ["The onsets share the error of HSE06's gap. In our tests on 150 semiconductors to which it gave 1 to 4 eV, HSE06 missed the measured gap by 0.3 eV on average, and was up to about 1 eV too narrow in ionic ones.", "Coordinates of k are in the reciprocal axes of the conventional cell.", "The remaining notes are on the crystal's structure and ground state.", "Nearly all the compounds of Fr from which the hull is built are copies of like elements' compounds, so a missing competing phase is likelier than usual.", "The gap in r²SCAN+rVV10 is typically 20 to 30% too narrow, by our tests."], "caution": "Some of these results are doubtful; see the notes after them.", "values": {"refractive_index_at_long_wavelengths": 2.21, "electronic_permittivity": 4.88, "refractive_index_at_589_nm": 2.42, "refractive_index_at_589_nm_by_polarisation": {"across c": 2.42, "along c": 2.43}, "birefringence_at_long_wavelengths": 0.004, "birefringence_at_589_nm": 0.011, "abbe_number": null, "onset_of_direct_absorption_at_1_per_μm_eV": 2.57, "onset_above_band_gap_eV": 0.01, "onset_of_direct_absorption_at_10_per_μm_eV": 2.92, "direct_absorption_at_589_nm_per_μm": 0, "efficiency_of_an_ideal_solar_cell_0.5_μm_thick_by_direct_absorption_percent": 11.1}, "structure": {"cell": {"a": 7.569, "c": 9.253}, "sites": [["Fr", "2a", 0, 0, 0], ["Na", "4d", 0, 0.5, 0.25], ["Nb", "2b", 0, 0, 0.5], ["Se", "8i", 0.1836, 0.1836, 0.35]], "relaxed_in": "r²SCAN+rVV10", "starting_structure": "a guess, made by putting other elements into another crystal's structure, with its cell estimated from like compounds, by learned potentials and a fit to DFT's volumes"}, "ground_state": {"method": "r²SCAN+rVV10", "program": "dft", "energy_above_hull_meV_per_atom": 34, "magnetic_order": "none"}, "notes_on_the_results": {"notes": ["Every transition is moved up by 0.53 eV, which makes the least direct gap 2.56 eV, as in HSE06. That is also its band gap.", "The transition across r²SCAN+rVV10's least direct gap, at the zone-boundary point k = (0, 0, 1), is allowed: its Kane energy 2|p|²/m is 1.34 eV, as a mean over polarisations (0.70 across c and 2.6 along c). That is summed over the 3 transitions within about 0.03 eV of the lowest.", "The polarisations' onsets lie close together: their spread, from where one reaches 1 per μm to where all do, is 0.04 eV.", "Up to 10 eV, the mean ε₂, smoothed by 0.1 eV, has 5 peaks, of which the lowest in energy and the most prominent are 4.6 at 3.4 eV, 6.7 at 4.2 eV, 6.5 at 5.1 eV and 5.3 at 5.9 eV.", "The mean index rises by 0.3224 from 656 to 486 nm, for an Abbe number of 4.4, which doesn't count, since the crystal absorbs at or near those wavelengths.", "Sunlight (AM1.5G) offers 5.5 mA/cm² above the band gap of 2.56 eV, of which a film 500 nm thick on a mirror, with no reflection at its front, absorbs 5.3. With only the radiative loss of a perfect absorber with that gap, a film's efficiency would be 11.1%.", "Spin–orbit coupling, which is left out, narrows the least direct gap by 0.08 eV, and may move the onsets by as much."]}, "run_times": {"this_property": ["HSE06 single point with band energies (8 atoms, 45 k-points, bands at 4 k-points): 20 s on 16 vCPUs (Intel Xeon).", "r²SCAN+rVV10 single point with independent-particle optics, 2 runs (8 atoms, 75 k-points): 26 s (1 k-point for the optics, 22 empty bands) and 2.1 min (52 empty bands, k·p interpolation between the k-points) on 4 vCPUs (AMD EPYC).", "Together these used 15 vCPU-minutes."]}}